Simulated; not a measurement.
{"formula": "Cs2Pu3Se6", "space_group": "C2/m", "property": "electric field gradients and quadrupole couplings", "method": {"name": "r²SCAN+rVV10", "program": "dft", "known_error": "In our tests on 74 crystals, none a known magnet or with a U, 83 quadrupole couplings lay typically 10% from the measured ones, but small ones can be far off, and in four salts with nearly degenerate d orbitals Fe's Mössbauer splittings were mostly 1.6 to 3 times too large."}, "notes": ["The gradients are for atoms at rest. Vzz is the tensor's principal value of largest size. A coupling is the size of eQVzz/h, for the isotope's tabulated quadrupole moment Q (Stone, IAEA, INDC(NDS)-0833, 2021). A site's number counts its element's sites in the structure's order.", "Spin–orbit coupling is left out, which can move the gradients at and beside Pu. In our tests it moved some heavy elements' by next to nothing, and Bi's in Bi₂Se₃ by over half.", "The remaining notes are on the crystal's structure and ground state.", "A partly filled 5f shell has several states in r²SCAN, and a calculation can end in one that is up to 0.1 eV per atom above the lowest, with another gap and another ranking of the magnetic orders.", "r²SCAN puts the filled 5f levels of plutonium too high and the empty ones too low, which can close a gap.", "r²SCAN+rVV10 can give a metal moments that are too large, or that the real one lacks, and can choose the wrong order."], "caution": "Some of these results are doubtful; see the notes after them.", "values": {"sites": {"Cs": {"Vzz_1e21_V_per_m2": -10.7, "asymmetry": 0.02, "Vzz_axis": "at 42° to its shortest bond (to Se)", "isotope": "133Cs", "quadrupole_coupling_size_MHz": 0.886, "highest_NQR_line_MHz": 0.19}, "Pu1": {"Vzz_1e21_V_per_m2": null}, "Pu2": {"Vzz_1e21_V_per_m2": null}, "Se1": {"Vzz_1e21_V_per_m2": 1.96, "asymmetry": 0.46}, "Se2": {"Vzz_1e21_V_per_m2": -1.65, "asymmetry": 0.96}}}, "structure": {"cell": {"a": 7.396, "b": 12.619, "c": 8.757, "beta": 105.75}, "sites": [["Cs", "4g", 0, 0.1684, 0], ["Pu", "2c", 0, 0, 0.5], ["Pu", "4h", 0, 0.3343, 0.5], ["Se", "4i", 0.2683, 0, 0.3146], ["Se", "8j", 0.2266, 0.1675, 0.682]], "relaxed_in": "r²SCAN+rVV10", "starting_structure": "a calculated one from the Alexandria database"}, "ground_state": {"method": "r²SCAN+rVV10", "program": "dft", "energy_above_hull_meV_per_atom": 14, "magnetic_order": "antiferromagnetic"}, "notes_on_the_results": {"notes": ["In 10²¹ V/m², Vzz comes out as −19.1 (asymmetry 0.84) at Pu1 and +14.1 (asymmetry 0.85) at Pu2. That isn't given as a value, since the f shell may be partly filled, and this calculation can't be relied on for which of its orbitals are filled.", "At Se1 and Se2, a coarser mesh of k-points may change the gradient by up to a quarter, or by 0.04 × 10²¹ V/m² where it is small.", "The gradients are those of the magnetic state, whose order, uneven filling of the orbitals or slight distortion can give a site a gradient or an asymmetry that the structure's symmetry forbids. Where it makes a site's atoms differ, the largest is given. Vzz runs from −1.65 to −1.00 at Se2. An NQR line leaves out the hyperfine field of that order, which would split it.", "Where the asymmetry is near 1, Vzz's sign and axis say little.", "The remaining notes are on the crystal's structure and ground state.", "The ground state's moments on plutonium are the spins alone, without the orbital moments that spin–orbit coupling brings. The real moments on plutonium, and their order, may be quite different, or they may vanish.", "In its magnetic order, a distortion strains the crystal by up to 0.6%, which is averaged out in the structure that is given.", "Spin–orbit coupling takes the ground state's density of states at the Fermi level from 0.69 to 0.96 per eV per atom. So large a change may come from a sharp peak, and is then unreliable."]}, "run_times": {"this_property": ["r²SCAN+rVV10 single point with electric field gradients, 2 runs (22 atoms, spin-polarised): 15 min (120 k-points) and 34 min (240 k-points) on 16 vCPUs (Intel Xeon)."]}}